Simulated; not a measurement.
{"formula": "BaSnAsO", "space_group": "P6_3mc", "property": "band gap", "method": {"name": "HSE06, without phonons or spin–orbit coupling, but for the values that name the coupling", "program": "dft", "known_error": "In our tests HSE06 closed several narrow gaps, of up to 0.3 eV, and an optical one of 0.75 eV. A zero can also be false where the real crystal has a lower symmetry."}, "notes": ["The calculation keeps the crystal's symmetry, so it could miss a gap that needs orbitals or charges to order, or atoms to pair."], "structure": {"cell": {"a": 4.556, "c": 11.643}, "sites": [["Ba", "2b", "1/3", "2/3", 0], ["Sn", "2a", 0, 0, 0.2345], ["As", "2b", "1/3", "2/3", 0.2922], ["O", "2a", 0, 0, 0.0607]], "relaxed_in": "r²SCAN+rVV10", "starting_structure": "a calculated one from the Alexandria database"}, "values": {"band_gap_eV": 0.0, "band_gap_with_spin_orbit_eV": 0.0}, "ground_state": {"method": "r²SCAN+rVV10", "program": "dft", "energy_above_hull_meV_per_atom": 104, "band_gap_eV": 0.0, "band_gap_with_spin_orbit_eV": 0.0, "magnetic_order": "none"}, "notes_on_the_results": {"notes": ["When HSE06 is made self-consistent with spin–orbit coupling, there is still no gap."]}, "run_times": {"this_property": ["HSE06 single point with band energies (8 atoms, 108 k-points, bands at 6 k-points): 30 s on 16 vCPUs (AMD EPYC).", "r²SCAN+SOC single point with band energies (8 atoms, 192 k-points, with a search for the band edges over many further k-points): 14 s on 16 vCPUs (AMD EPYC).", "HSE06+SOC single point with band energies (8 atoms, 108 k-points, bands at 2 k-points): 2.4 min on 32 vCPUs (AMD EPYC).", "r²SCAN single point, 2 runs (8 atoms): 6 s (50 k-points) and 19 s (605 k-points) on 4 vCPUs (AMD EPYC).", "r²SCAN single point with band energies (8 atoms, 324 k-points, bands at 120 k-points): 15 s on 16 vCPUs (AMD EPYC).", "Together these used 93 vCPU-minutes."]}}